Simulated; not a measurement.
{"material": "amorphous Sb₄₅Ge₁₈S₃₁Se₆", "nominal_atomic_percent": {"Ge": 18.0, "S": 31.0, "Sb": 45.0, "Se": 6.0}, "how_its_cells_were_made": "A learned potential (a NEP) cooled 6 melts of about 100 atoms (starting temperature 1200 K) at 0.7 K/ps, under 0.3 GPa, and another, PET-MAD, annealed them. VASP, in r²SCAN+rVV10 without spin, then relaxed each glass's atoms and volume at 0 K. The melts were cooled under a load, which was chosen to bring six trial glasses near their measured densities. So fast a quench leaves more disorder than a real glass has, and the composition may really crystallise or unmix.", "cell": "Number 4 of 6. One cell's values scatter about the glass's.", "atoms_in_the_cell": {"Ge": 18, "S": 32, "Sb": 46, "Se": 6}, "structure": {"method": "A learned potential's quench, last relaxed in r²SCAN+rVV10 by our DFT code.", "cubic_cell_side_angstrom": 14.389, "positions_angstrom": {"Ge": [[9.44, 5.52, 13.89], [7.09, 7.61, 0.8], [3.15, 6.78, 2.94], [11.14, 5.18, 2.73], [3.55, 12.67, 1.42], [1.37, 5.43, 12.09], [6.07, 9.78, 8.93], [0.97, 11.34, 13.82], [12.23, 6.09, 11.88], [9.62, 4.88, 4.61], [10.6, 11.97, 5.71], [7.23, 4.19, 9.83], [3.74, 6.82, 0.53], [12.72, 9.62, 12.32], [9.23, 2.06, 2.24], [5.65, 14.13, 3.76], [6.34, 1.2, 9.46], [4.79, 3.25, 11.95]], "S": [[4.81, 4.89, 0.19], [0.98, 4.59, 1.67], [6.1, 9.67, 6.68], [2.29, 14.16, 2.52], [10.58, 6.58, 1.09], [5.22, 12.11, 2.79], [7.77, 13.45, 7.77], [7.86, 14.13, 4.13], [10.61, 4.54, 12.31], [6.15, 6.4, 7.56], [11.3, 7.95, 12.69], [1.37, 8.14, 3.08], [5.13, 8.58, 0.37], [6.99, 2.99, 7.85], [13.77, 5.03, 13.12], [1.59, 11.16, 11.75], [4.93, 7.64, 4.05], [7.56, 2.43, 11.14], [9.03, 5.47, 9.63], [5.42, 1.69, 2.69], [5.43, 5.17, 10.68], [8.31, 3.17, 4.11], [2.52, 10.77, 0.99], [0.54, 13.53, 13.91], [8.21, 6.69, 4.52], [4.42, 13.89, 5.63], [8.23, 9.13, 1.93], [11.19, 11.23, 12.01], [12.84, 6.34, 3.59], [13.7, 9.94, 14.35], [4.12, 2.31, 9.78], [2.51, 3.65, 12.68]], "Sb": [[13.77, 3.22, 6.72], [2.32, 4.39, 3.7], [10.98, 10.54, 7.96], [10.69, 11.78, 0.05], [12.92, 0.63, 8.79], [1.77, 14.19, 8.06], [7.74, 13.38, 11.71], [0.21, 1.78, 10.96], [0.62, 4.87, 9.52], [12.84, 6.78, 9.36], [13.79, 11.72, 3.2], [2.74, 0.42, 10.67], [7.92, 11.28, 0.73], [11.49, 0.07, 5.27], [14.08, 13.33, 5.62], [9.46, 14.27, 13.85], [11.92, 8.42, 6.16], [9.62, 13.24, 9.47], [2.76, 5.55, 7.74], [2.87, 11.59, 8.37], [2.49, 8.39, 8.06], [7.93, 12.16, 5.64], [5.29, 12.2, 9.74], [14.27, 6.81, 1.57], [8.5, 7.08, 7.82], [13.77, 11.2, 8.49], [11.85, 1.15, 12.84], [3.45, 1.5, 1.18], [10.4, 1.65, 9.68], [11.64, 13.49, 2.44], [11.44, 10.18, 3.89], [0.21, 9.44, 6.33], [13.47, 0.71, 0.87], [0.66, 1.52, 4.68], [6.05, 5.69, 5.2], [6.57, 5.19, 1.9], [7.63, 10.55, 12.34], [11.0, 4.34, 6.89], [0.68, 5.67, 5.74], [13.33, 13.59, 11.29], [4.38, 8.32, 10.37], [0.08, 9.08, 10.38], [9.35, 1.94, 7.03], [3.78, 10.09, 6.06], [4.66, 10.66, 12.12], [3.19, 1.55, 6.27]], "Se": [[8.11, 3.69, 0.39], [7.91, 7.09, 13.01], [8.2, 8.98, 9.61], [2.17, 7.45, 13.24], [4.37, 14.0, 14.02], [11.56, 2.94, 2.15]]}}, "density": {"method": "The volume that VASP's r²SCAN+rVV10 gave after the learned potential's quench.", "known_error": "It was about 4% under the measured density in 32 chalcogenide glasses and films.", "g_per_cm3": 4.69}, "thermal_conductivity": {"method": "Calculated by the harmonic theory of Allen and Feldman, in r²SCAN+rVV10 without spin, by our plane-wave PAW DFT code. That relaxed the cell's atoms again at its volume, to 0.003 eV/Å, and found its force constants by perturbation theory, at 300 eV and Γ. They were interpolated to 4×4×4 wavevectors. The long-ranged forces of the Born charges are left out in this cell, where the filled and empty levels at that k-point, which may be a defect's, lie within 0.5 eV, and the levels there are smeared by 0.05 eV. A mode's diffusivity sums its couplings to the others by the heat flux, and we gave that sum's delta function a Gaussian's standard deviation of 0.44 meV, which is four spacings of the lower half of the modes. The modes have Bose–Einstein statistics, and the structure is frozen at every temperature. Anharmonicity, the long free paths of sound waves, any electrons' heat and a film's interfaces are left out.", "known_error": "It usually reads low, and it failed its check on changes. For about 35 chalcogenide glasses and films at room temperature, it gave a median of about 0.75 of the measured value, and 0.6 to 1.15 for eight in ten. Most bulk selenides read about 0.7, as did Ge₂Sb₂Te₅, the best-measured film, while one laboratory's films and two Te-rich glasses mostly read high. It followed the changes among bulk Ge–Ga–Se glasses, but among like tellurides it did worse than assuming none. Other temperatures are unchecked, and many such glasses soften or crystallise below 600 K.", "at_300_k_w_per_m_k": 0.151, "along_x_y_and_z_at_300_k_w_per_m_k": [0.183, 0.122, 0.149], "by_temperature_w_per_m_k": {"100 K": 0.136, "150 K": 0.145, "200 K": 0.148, "250 K": 0.15, "300 K": 0.151, "400 K": 0.152, "500 K": 0.153, "600 K": 0.153}}, "run_times": ["r²SCAN+rVV10 relaxation, perturbation theory and Allen–Feldman sums in our DFT code (102 atoms): 1,006 s on 16 vCPUs (AMD EPYC)."]}